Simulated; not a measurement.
{"formula": "La2CoSnO6", "space_group": "P2_1/c", "property": "relaxed structure and formation energy", "method": {"name": "r²SCAN+U (U = 2.3 eV on Co)", "program": "dft", "known_error": "On oxides and halides with a U in our tests, it missed measured formation enthalpies by 0.03 eV per atom and volumes by 1% on average. Its competing phases and elements may have used one too. Put on one zero, their energies agreed within 0.13 meV per atom in nine of ten, but about one magnetic run in fifty ended in another state."}, "notes": ["A learned potential took the relaxation's first steps, and DFT finished it. No distortion of lower symmetry was looked for, except any that an order of spins or orbitals brings, so the crystal may be unstable against one.", "The values with spin–orbit coupling rest on a further run, with no atom moved and the spins started along c. All the others leave it out.", "The hull is built from a list of measured and predicted phases of these elements, in the same method. Most of those were relaxed by a learned potential and then loosely by DFT, which in a few left the potential's cell as it was.", "The energies of the metals with a U, and of O₂, F₂ and Cl₂, each have a shift that is fitted to measured formation enthalpies.", "A label such as O1 counts that element's sites, in the structure's order.", "Our list of phases has no other structure of this formula, so none was compared.", "Its gap is called direct or indirect in the zone of the magnetic cell, which is twice as large as the crystal's primitive cell and folds its bands.", "In our tests on oxides, the gap in r²SCAN with a U missed measured ones by 0.5 eV on average, and was about as often too wide as too narrow.", "r²SCAN+U can choose the wrong magnetic order, or give one to a crystal that really has none."], "caution": "Some of these results are doubtful; see the notes after them.", "values": {"formation_energy_eV_per_atom": -2.793, "energy_above_hull_meV_per_atom": 0, "band_gap_eV": 3.43, "gap_is_direct": true, "least_direct_gap_eV": 3.43, "density_g_per_cm3": 6.97, "volume_Å3_per_atom": 13.14, "magnetic_order": "antiferromagnetic", "kind_of_order_is_decided_in_this_method": true, "net_moment_μB_per_formula_unit": 0.0, "formation_energy_with_spin_orbit_eV_per_atom": -2.792, "band_gap_with_spin_orbit_eV": 3.42, "dimensions_of_bonding": 3, "is_polar": false, "nearest_neighbours_Å": {"Sn–O": 2.06, "Co–O": 2.12, "La–O": 2.4}, "neighbours": {"La": "8 O at 2.40 to 2.87 Å [2 more O at 3.33 to 3.41 Å]", "Co": "6 O (2 at 2.12 and 4 at 2.13 Å) [CoO₆ octahedron]", "Sn": "6 O (4 at 2.06 and 2 at 2.07 Å) [SnO₆ octahedron]", "O1": "1 Sn at 2.06 Å, 1 Co at 2.13 Å (Sn–O–Co 150°) and 3 La (1 at 2.43, 1 at 2.68 and 1 at 2.84 Å)", "O2": "1 Sn at 2.07 Å, 1 Co at 2.13 Å (Sn–O–Co 149°) and 3 La (1 at 2.42, 1 at 2.67 and 1 at 2.87 Å)", "O3": "1 Sn at 2.06 Å, 1 Co at 2.12 Å (Sn–O–Co 148°) and 2 La at 2.40 and 2.51 Å"}, "shortest_distances_of_other_pairs_Å": {"La–Co": 3.29, "La–Sn": 3.3, "La–La": 3.94}, "lowest_mixture_of_other_formulas": [{"formula": "La2Sn2O7", "space_group": "Fd-3m", "share_of_atoms": 0.55, "formation_energy_eV_per_atom": -2.907, "structure_is_from": "the Materials Project"}, {"formula": "La2O3", "space_group": "P-3m1", "share_of_atoms": 0.25, "formation_energy_eV_per_atom": -3.771, "structure_is_from": "the Materials Project"}, {"formula": "CoO", "space_group": "P6_3mc", "share_of_atoms": 0.2, "formation_energy_eV_per_atom": -1.233, "structure_is_from": "the Materials Project"}], "energy_above_that_mixture_meV_per_atom": -5}, "structure": {"cell": {"a": 5.645, "b": 5.79, "c": 9.808, "beta": 124.94}, "sites": [["La", "4e", 0.2368, 0.0489, 0.7496], ["Co", "2a", 0, 0, 0], ["Sn", "2d", 0.5, 0, 0.5], ["O", "4e", 0.158, 0.2013, 0.4506], ["O", "4e", 0.2486, 0.7087, 0.4475], ["O", "4e", 0.3493, 0.0305, 0.2532]], "relaxed_in": "r²SCAN+U (U = 2.3 eV on Co)", "before_relaxation": {"source": "a calculated one from the Alexandria database", "space_group": "P2_1/c", "cell": {"a": 5.667, "b": 5.861, "c": 9.856, "beta": 124.74}, "sites": [["La", "4e", 0.2344, 0.0537, 0.7495], ["Co", "2a", 0, 0, 0], ["Sn", "2d", 0.5, 0, 0.5], ["O", "4e", 0.1513, 0.1996, 0.4477], ["O", "4e", 0.2472, 0.7062, 0.4443], ["O", "4e", 0.3547, 0.035, 0.2524]]}}, "notes_on_the_results": {"notes": ["Through its 8 O, La shares faces with 1 Co and 1 Sn, edges with 4 La, 2 Co and 2 Sn, and corners with 6 La, 1 Co and 1 Sn. Through its 6 O, Co shares faces with 2 La, edges with 4 La, and corners with 2 La and 6 Sn. Through its 6 O, Sn shares faces with 2 La, edges with 4 La, and corners with 2 La and 6 Co.", "The formation energy is relative to double hcp La, Co's fitted energy, grey Sn and O₂'s fitted energy.", "The CoO in the mixture lies 4 meV per atom below its usual form, which is in space group Fm-3m (COD 1533087).", "Occupations of the d shells' natural orbitals, out of 1 for each spin, with U = 2.3 eV on Co: Co, majority 1.00 × 2, 0.99 × 3 and minority 0.99 × 2, 0.12 × 2, 0.04.", "The electrons with a U may settle in several states, and this is the lowest that a search found in this cell."]}, "run_times": {"relaxation_and_ground_state": ["The learned potential PET-OMat, first guess at the structure, which DFT may not use (20 atoms): 7 s on 4 vCPUs (Intel Xeon).", "r²SCAN+U single point, 7 runs (20 atoms): from 12 s (36 k-points, light settings) to 66 s (36 k-points, spin-polarised) on 4 vCPUs, summing to 3.3 min.", "r²SCAN+U single point, 12 runs (spin-polarised): from 12 s (40 atoms, 16 k-points, light settings) to 1.9 min (40 atoms, 96 k-points) on 16 vCPUs (AMD EPYC), summing to 5.6 min.", "r²SCAN+U search for the lowest filling of the orbitals (20 atoms, 12 k-points, spin-polarised, light settings): 5.5 min on 4 vCPUs (AMD EPYC).", "r²SCAN+U search for the lowest filling of the orbitals (40 atoms, 8 k-points, spin-polarised, light settings): 35 s on 16 vCPUs (AMD EPYC).", "r²SCAN+U relaxation (20 atoms, 36 k-points, spin-polarised, 5 steps): 20 s on 16 vCPUs (AMD EPYC).", "r²SCAN+U single point with band energies, 3 runs (40 atoms, spin-polarised): from 39 s (18 k-points, bands at 11 k-points) to 2.0 min (96 k-points, bands at 78 k-points) on 16 vCPUs (AMD EPYC), summing to 4.0 min.", "r²SCAN+U+SOC single point with band energies (40 atoms, 18 k-points, bands at 11 k-points): 11 min on 16 vCPUs (AMD EPYC).", "Together these used 6.3 vCPU-hours."]}}